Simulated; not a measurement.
{"formula": "BaAgAlF6", "space_group": "P312", "property": "Seebeck coefficient against doping and temperature", "of": {"carriers": "electrons"}, "method": {"name": "Boltzmann equation at a constant relaxation time, on HSE06's bands with spin–orbit coupling, as our own script fitted them to its levels and r²SCAN's", "program": "The DFT code and BoltzTraP2 26.3.1", "known_error": "In our only tests with gaps over 1 eV in r²SCAN, on three oxides and TiCoSb, whose gaps reach 2.2 eV, it fell short of all 14 measured coefficients, typically by a third."}, "notes": ["BoltzTraP2 interpolated the bands from 65 k-points that symmetry leaves distinct, and misses further points near the edges by about 1 meV.", "Each mass is that of one parabolic band with as many electrons and the same conductivity or Seebeck coefficient.", "The values without an axis are for grains of all orientations side by side.", "While one sign of carrier conducts, the coefficient depends on how the relaxation time changes with energy, and not on its length. The second set of values has scattering in proportion to the density of states, which in doped crystals missed measurements by more, nearly always falling short, and sometimes had the wrong sign.", "The highest power factor is sought among the dopings of 10¹⁷ to 10²¹ per cm³ that give the coefficient the carriers' own sign, and leave the Fermi level within 0.5 eV of the gap.", "Doping only moves the Fermi level in the static crystal's bands, which is crude at 10²¹ per cm³. Phonon drag and polarons are left out, and whether the crystal can be so doped or so heated isn't calculated.", "The remaining notes are on the crystal's structure and ground state.", "r²SCAN puts Cu's and Ag's filled d levels too high, so such a compound's gap is typically 1 to 2 eV too narrow, and can close."], "caution": "Some of these results are doubtful; see the notes after them.", "values": {"net_doping_per_cm3": [1e+18, 1e+19, 1e+20, 1e+21], "seebeck_coefficient_microvolt_per_K": {"300 K": [-430, -237, -82, null], "600 K": [-520, -324, -144, null], "900 K": [-573, -376, -188, null]}, "seebeck_coefficient_with_scattering_by_density_of_states_microvolt_per_K": {"300 K": [-381, -193, -55, null], "600 K": [-472, -277, -106, null], "900 K": [-524, -327, -144, null]}, "seebeck_coefficient_by_axis_microvolt_per_K": {"a": {"300 K": [-430, -237, -82, null], "600 K": [-520, -324, -144, null], "900 K": [-573, -376, -188, null]}, "c": {"300 K": [-430, -237, -82, null], "600 K": [-520, -324, -144, null], "900 K": [-574, -376, -189, null]}}, "conductivity_over_relaxation_time_1e18_per_ohm_m_s": {"300 K": [0.046, 0.45, 4.4, null], "600 K": [0.044, 0.44, 4.3, null], "900 K": [0.043, 0.43, 4.3, null]}, "conductivity_over_relaxation_time_by_axis_1e18_per_ohm_m_s": {"a": {"300 K": [0.048, 0.48, 4.6, null], "600 K": [0.047, 0.46, 4.5, null], "900 K": [0.045, 0.45, 4.4, null]}, "c": {"300 K": [0.041, 0.41, 4.0, null], "600 K": [0.04, 0.4, 3.9, null], "900 K": [0.039, 0.39, 3.9, null]}}, "fermi_level_above_the_conduction_band_bottom_eV": {"300 K": [-0.06, 0.0, 0.12, null], "600 K": [-0.18, -0.06, 0.1, null], "900 K": [-0.32, -0.14, 0.07, null]}, "conductivity_mass_in_electron_masses": {"300 K": [0.62, 0.62, 0.64, null], "600 K": [0.63, 0.64, 0.65, null], "900 K": [0.65, 0.65, 0.66, null]}, "seebeck_mass_in_electron_masses": {"300 K": [0.61, 0.61, 0.62, null], "600 K": [0.61, 0.62, 0.62, null], "900 K": [0.62, 0.62, 0.62, null]}, "highest_power_factor_over_relaxation_time_1e10_W_per_m_K2_s": {"300 K": 3.3, "600 K": 9.0, "900 K": 16}, "doping_at_that_power_factor_per_cm3": {"300 K": 4e+19, "600 K": 1e+20, "900 K": 2e+20}, "seebeck_coefficient_at_that_power_factor_microvolt_per_K": {"300 K": -130, "600 K": -136, "900 K": -137}, "gap_of_these_bands_eV": 4.97}, "structure": {"cell": {"a": 5.731, "c": 5.139}, "sites": [["Ag", "1a", 0, 0, 0], ["Ba", "1d", "1/3", "2/3", 0.5], ["Al", "1e", "2/3", "1/3", 0], ["F", "6l", 0.4097, 0.0717, 0.7964]], "relaxed_in": "r²SCAN", "starting_structure": "a calculated one from the Alexandria database"}, "ground_state": {"method": "r²SCAN", "program": "dft", "energy_above_hull_meV_per_atom": 62, "magnetic_order": "none"}, "notes_on_the_results": {"notes": ["The bands are r²SCAN's, corrected by a fit to HSE06's own levels at 53 k-points. Near the edges the fit misses a point that is left out of it by about 1 meV, on average.", "The bands have a gap of 4.97 eV, against a gap of 3.45 eV in r²SCAN with spin–orbit coupling.", "Within 0.3 eV of their bottom, the conduction bands have minima at Γ (one valley).", "A null Seebeck coefficient at one doping is where the Fermi level would lie over 0.5 eV beyond the gap, which wasn't calculated."]}, "run_times": {"this_property": ["r²SCAN+SOC single point with band energies, 2 runs (9 atoms, 80 k-points): 14 s (bands at 50 k-points) and 21 s (bands at 44 k-points) on 16 vCPUs (Intel Xeon).", "r²SCAN+SOC single point with band energies, 2 runs (9 atoms, 80 k-points): 20 s (bands at 10 k-points) and 36 s (bands at 3 k-points) on 4 vCPUs (Intel Xeon).", "Gaussian-process model of a hybrid's correction to the bands, 3 runs: 1 to 2 s each on 4 vCPUs (Intel Xeon), summing to 4 s.", "HSE06+SOC single point with band energies, 2 runs (9 atoms, 36 k-points, light settings): 89 s (bands at 19 k-points) and 1.8 min (bands at 24 k-points) on 16 vCPUs.", "BoltzTraP2, band interpolation and Boltzmann transport (9 atoms, 12 bands, 65 irreducible k-points): 6 s on 4 vCPUs (Intel Xeon).", "BoltzTraP2, band interpolation and search for valleys (9 atoms, 12 bands, 65 irreducible k-points): 2 s on 4 vCPUs (Intel Xeon).", "Together these used 67 vCPU-minutes."]}}